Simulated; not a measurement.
{"formula": "LiBa4Ta3O12", "space_group": "P6_3mc", "property": "relaxed structure and ground state", "method": {"name": "r²SCAN0", "program": "dft", "in_general": "The crystal is relaxed with density functional theory in a plane-wave PAW code, using r²SCAN0, a hybrid of r²SCAN with a quarter of exact exchange, with spin. DFT starts from a learned potential's guess (PET-MAD or PET-OMat) where that lies near the starting structure, and from the starting structure too where the guess goes far. A few collinear magnetic orders are tried wherever a moment survives, and the relaxation keeps the starting symmetry unless such an order lowers it. All this is at 0 K, for perfectly ordered crystals, without zero-point energy, spin–orbit coupling, a Hubbard U or long-range dispersion forces. Here r²SCAN relaxes each crystal first and searches its magnetic orders. r²SCAN0 then relaxes it again on a coarser k-mesh, and its energy is corrected to the usual mesh by the change that r²SCAN shows between the two. In HSE06, where we tested it, that leaves an error of about 2 meV per atom in an insulator, and up to 20 in a metal. Where both functionals give a crystal no moments and a gap of over 0.15 eV, and r²SCAN shows that the coarser mesh displaces its structure, that is corrected in the same way."}, "values": {"volume_Å3_per_atom": 13.74, "density_g_per_cm3": 7.8, "formation_energy_eV_per_atom": -3.283, "band_gap_eV": 5.85, "least_direct_gap_eV": 5.85, "magnetic_order": "none"}, "structure": {"cell": {"a": 5.771, "c": 19.056}, "sites": [["Li", "2a", 0, 0, 0.0243], ["Ba", "2a", 0, 0, 0.1861], ["Ba", "2b", "1/3", "2/3", 0.0441], ["Ba", "2b", "1/3", "2/3", 0.442], ["Ba", "2b", "1/3", "2/3", 0.8201], ["Ta", "2a", 0, 0, 0.3796], ["Ta", "2b", "1/3", "2/3", 0.25], ["Ta", "2b", "1/3", "2/3", 0.6236], ["O", "6c", 0.1694, 0.8306, 0.3103], ["O", "6c", 0.1739, 0.8261, 0.5717], ["O", "6c", 0.1587, 0.8413, 0.9313], ["O", "6c", 0.4987, 0.5013, 0.1928]], "relaxed_in": "r²SCAN0", "starting_structure": "a measured one from the Crystallography Open Database", "before_relaxation": {"space_group": "P6_3mc", "cell": {"a": 5.802, "c": 19.085}, "sites": [["Li", "2a", 0, 0, 0], ["Ba", "2a", 0, 0, 0.1875], ["Ba", "2b", "1/3", "2/3", 0.0625], ["Ba", "2b", "1/3", "2/3", 0.4375], ["Ba", "2b", "1/3", "2/3", 0.8125], ["Ta", "2a", 0, 0, 0.375], ["Ta", "2b", "1/3", "2/3", 0.25], ["Ta", "2b", "1/3", "2/3", 0.625], ["O", "6c", 0.1667, 0.8333, 0.3125], ["O", "6c", 0.1667, 0.8333, 0.5625], ["O", "6c", 0.1667, 0.8333, 0.9375], ["O", "6c", 0.5, 0.5, 0.1875]]}}, "measured": ["The calculation began from the structure of COD 1528754 (Negas et al., Journal of Solid State Chemistry, 1973)."], "notes_on_the_results": {"notes": ["Relaxed LiBa₄Ta₃O₁₂: space group P6_3mc, 40 atoms in the primitive cell, 13.74 Å³ per atom, 7.80 g/cm³", "Neighbours: Li has 6 O (3 at 1.96 and 3 at 2.38 Å) [LiO₆ octahedron, uneven bonds, angles 71 to 100°]. Ba1 and Ba4 have 12 O at 2.75 to 2.95 Å [BaO₁₂ cuboctahedron]. Ba2 has 12 O (3 at 2.77, 6 at 2.93 and 3 at 3.28 Å) [BaO₁₂ cuboctahedron]. Ba3 has 12 O (6 at 2.89, 3 at 2.94 and 3 at 3.00 Å) [BaO₁₂ anticuboctahedron]. Ta1 and Ta3 have 6 O (3 at 1.87 to 1.88 and 3 at 2.14 to 2.15 Å) [TaO₆ octahedron, uneven bonds, angles 86 to 95°]. Ta2 has 6 O (3 at 1.98 and 3 at 2.00 Å) [TaO₆ octahedron]. O1 and O4 have 2 Ta at 1.98 to 2.15 Å (175 to 177° apart) and 4 Ba at 2.89 to 3.28 Å. O2 has 1 Ta at 1.88 Å, 1 Li at 1.96 Å and 4 Ba (1 at 2.79, 2 at 2.93 and 1 at 2.94 Å). O3 has 1 Ta at 1.87 Å, 1 Li at 2.38 Å and 4 Ba (1 at 2.75, 1 at 2.77 and 2 at 2.89 Å). The shortest Li–Ta distance is 2.76 Å, Li–Ba 3.08 Å, Ba–Ta 3.46 Å and Ba–Ba 3.86 Å.", "DFT ends in this structure both from the starting structure and from a learned potential's guess.", "Formation energy: −3.283 eV per atom, from bcc Li (space group Im-3m), bcc Ba (space group Im-3m), bcc Ta (space group Im-3m) and O₂ molecules.", "Magnetism: no moments.", "r²SCAN had relaxed the crystal to 13.93 Å³ per atom.", "Band gap (r²SCAN0): 5.85 eV, direct, at Γ. On this structure r²SCAN's gap is 3.80 eV, and direct."]}, "run_times": {"this_calculation": ["The learned potential PET-MAD, first guess at the structure, which DFT may not use (40 atoms): 11 s on 4 vCPUs (Intel Xeon).", "r²SCAN single point, 4 runs (40 atoms): from 24 s (98 k-points) to 35 s (32 k-points, spin-polarised) on 16 vCPUs, summing to 1.9 min.", "r²SCAN single point (40 atoms, 9 k-points): 30 s on 4 vCPUs (AMD EPYC).", "r²SCAN relaxation, 2 runs (40 atoms): 11 s (16 k-points, 7 steps) and 37 s (32 k-points, 8 steps) on 16 vCPUs (AMD EPYC).", "r²SCAN0 relaxation (40 atoms, 9 k-points, 8 steps): 2.0 min on 16 vCPUs (Intel Xeon).", "r²SCAN single point with band energies (40 atoms, 32 k-points, bands at 40 k-points): 24 s on 16 vCPUs (AMD EPYC).", "r²SCAN single point with band energies (40 atoms, 32 k-points, bands at 3 k-points): 68 s on 4 vCPUs (AMD EPYC).", "r²SCAN0 single point (40 atoms, 16 k-points): 39 s on 16 vCPUs (AMD EPYC).", "Together these used 1.7 vCPU-hours."]}}